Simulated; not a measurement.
{"formula": "MnPd", "space_group": "P4/mmm", "property": "relaxed structure and ground state", "method": {"name": "rVV10", "program": "VASP 6.6.1", "in_general": "The crystal is relaxed with density functional theory in VASP, a plane-wave PAW code, using rVV10, a nonlocal van der Waals functional, with spin. DFT starts from a learned potential's guess (PET-MAD or PET-OMat) where that lies near the starting structure, and from the starting structure too where the guess goes far. A few collinear magnetic orders are tried wherever a moment survives, and the relaxation keeps the starting symmetry unless such an order lowers it. All this is at 0 K, for perfectly ordered crystals, without zero-point energy, spin–orbit coupling or a Hubbard U. VASP gives the energies, forces and stresses, and our own optimiser moves the atoms and the cell, with the stress corrected for the finite cutoff.", "caveats": ["This functional's exchange is a GGA's, which makes a magnetic insulator's gap far too narrow, or closes it. In our test rev-vdW-DF2 gave NiCl₂ 1.0 eV, where HSE06 gave 4.2."]}, "notes": ["This functional's exchange is a GGA's, which makes a magnetic insulator's gap far too narrow, or closes it. In our test rev-vdW-DF2 gave NiCl₂ 1.0 eV, where HSE06 gave 4.2."], "values": {"volume_Å3_per_atom": 14.79, "density_g_per_cm3": 9.06, "formation_energy_eV_per_atom": -0.23, "band_gap_eV": 0.0, "magnetic_order": "antiferromagnetic", "net_spin_moment_μB_per_formula_unit": 0.0, "largest_atomic_spin_moment_μB": 3.71}, "structure": {"cell": {"a": 2.818, "c": 3.726}, "sites": [["Mn", "1a", 0, 0, 0], ["Pd", "1d", 0.5, 0.5, 0.5]], "relaxed_in": "rVV10", "starting_structure": "a calculated one from the Materials Project", "before_relaxation": {"space_group": "Pm-3m", "cell": {"a": 3.11}, "sites": [["Mn", "1a", 0, 0, 0], ["Pd", "1b", 0.5, 0.5, 0.5]]}}, "measured": ["Measured at an unlisted temperature: a = 2.877 Å and c = 3.585 Å (Philosophical Magazine, Serie 8 16, 1063, 1967; COD 1522067). The relaxed volume is 0.3% smaller."], "notes_on_the_results": {"notes": ["Relaxed MnPd: space group P4/mmm, 2 atoms in the primitive cell, 14.79 Å³ per atom, 9.06 g/cm³", "The crystal began in space group Pm-3m with 2 atoms in the primitive cell, and lost some of that symmetry.", "Neighbours: Mn has 8 Pd at 2.73 Å and 4 Mn at 2.82 Å [cuboctahedron]. Pd has 8 Mn at 2.73 Å and 4 Pd at 2.82 Å [cuboctahedron].", "Formation energy: −0.230 eV per atom, from antiferromagnetic γ-Mn (space group I4/mmm, not its usual form) and fcc Pd (space group Fm-3m, ferromagnetic in rVV10, unlike the real metal).", "Magnetism: antiferromagnetic, with no net moment. Spins are opposed in all of the Mn–Mn pairs at 2.82 Å and in none at 3.73 Å. The spins form alternating (110) layers, 2.0 Å apart. The moments within atomic spheres, whose radii are about 0.4 of each atom's shortest bond and so grow with it, are Mn ±3.71 μB.", "This is the lowest state found from seven collinear starts. On the structure relaxed from parallel spins, rougher runs with fewer k-points give the states these energies in meV per Mn, by the share of Mn–Mn pairs that are opposed: all at 3.14 Å, −64; this order (2/3 at 3.14 Å), −40; 1/3 at 3.14 Å, −25; half at 3.14 Å, −25; parallel, 0. With each relaxed and with the full k-points, this state lies 267 meV per Mn below parallel spins. The order that is lowest in the list was relaxed too, and ended clearly higher. The list leaves out further states, from −16.6 up.", "This order ends lower than in the list, after a relaxation that strains the crystal by up to 17.3%.", "Band gap (rVV10): none, so it is a metal. Its electrons could fill whole bands, but these overlap the next by at least 1.39 eV. The density of states at the Fermi level, averaged over about 0.1 eV, is 0.20 per eV per atom."]}, "run_times": {"this_calculation": ["VASP, rVV10 single point, 11 runs (spin-polarised, light settings): from 18 s (2 atoms, 1,372 k-points) to 2.4 min (8 atoms, 432 k-points) on 16 vCPUs, summing to 9.8 min.", "The learned potential PET-OMat, finite-difference Hessian to precondition DFT's relaxation, 6 runs: from 7 s (2 atoms) to 9 s (4 atoms) on 4 vCPUs (AMD EPYC), summing to 48 s.", "VASP, rVV10 relaxation, 6 runs (spin-polarised): from 76 s (2 atoms, 1,458 k-points, 3 steps) to 6.0 min (4 atoms, 1,792 k-points, 3 steps) on 16 vCPUs, summing to 19 min.", "VASP, rVV10 single point with band energies (4 atoms, 1,792 k-points, bands at 193 k-points, spin-polarised): 2.8 min on 16 vCPUs (Intel Xeon).", "Together these used 8.5 vCPU-hours."]}}